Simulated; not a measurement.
{"material": "amorphous La₀.₉Ti₀.₁O₁.₅₅ on 4H-SiC", "family": "amorphous insulators on GaN and silicon carbide", "design": {"channel": "4H-SiC", "host": "La", "guest": "Ti", "share": 0.1, "nitrogen": 0}, "what": "one periodic stack of partly crystallised La₀.₉Ti₀.₁O₁.₅₅ and 4H-SiC(0001), with two interfaces", "formula": "La30Ti3C120H24O63Si120", "method": "Quenched from the melt with the learned potential PET-MAD, and partly relaxed in r²SCAN with the channel's inner planes held. The barriers use this stack's line-up, HSE06 edges for the channel, and dielectric-dependent PBE0 edges for the vibrating glass. The channel is two mirrored halves, whose backs are capped with hydrogen and face each other across a gap.", "check_against_measurements": {"summary": "Barriers for holes were compared with 18 photoemission values from three groups, mostly of simple oxides on GaN. A change of insulator within one group's values was 0.63 eV off, against 1.03 eV for predicting no change, but among the metal oxides alone it was hardly better than predicting no change. Barriers for electrons failed the same check (1.6 eV off, no better than no change), and oxynitrides, the interface's own dipole and the other properties are unchecked.", "properties": {"barrier for holes": {"bar": "missed, with an error in a change of 0.63 eV, where 0.5 was allowed and predicting no change gives 1.03", "least_change_taken_as_resolved": "0.65 eV"}}, "failed": {"barrier for electrons": "an error in a change of 1.63 eV, against a bar of 0.50 and 1.60 for predicting no change"}}, "known_limit": "Against 12 measured cases on GaN and SiC, ten of this method's conduction edges were within about 0.8 eV, as often high as low. MgO's was about 3 eV too low, and that of an oxide of Al and Ti 1.5 eV too high. So a change in the barrier for electrons between insulators was no better than predicting none.", "caveats": ["By our own rule, a cell is partly crystallised if its cations' strongest Bragg peak is over half a perfect crystal's. Glassy ones have 0.15 to 0.4 of it, and some lie between.", "The hybrid's gaps of these glasses can miss those of real films by about 2 eV either way. Silica's is 9.9 eV against a measured 8.9 (Afanas'ev and Stesmans, 2000), and MgO's barriers on GaN are 2.3 eV for holes and 0.1 for electrons, against a measured 1.2 and 2.8 (Supardan and colleagues, 2019)."], "quench_ps": 13.8, "partly_crystallised": true, "strongest_bragg_peak_of_the_cations": 0.507, "barriers_ev": {"electrons": 0.441, "holes": 1.537}, "r2scan_gap_at_one_k_point_ev": 1.037, "largest_force_left_ev_angstrom": 0.455, "structure_from_learned_potential": {"lattice_angstrom": [[9.228, 5.328, 0.0], [-9.228, 5.328, 0.0], [0.0, 0.0, 46.037]], "sites_fractional": [["Si", 0.9908, 0.4972, 0.5959], ["Si", 0.1693, 0.8316, 0.5963], ["Si", 0.0008, 0.0025, 0.596], ["Si", 0.1655, 0.3379, 0.5974], ["Si", 0.3403, 0.6698, 0.5961], ["Si", 0.3312, 0.1668, 0.5961], ["Si", 0.5024, 0.5012, 0.5983], ["Si", 0.673, 0.8422, 0.5963], ["Si", 0.5016, 0.0007, 0.5908], ["Si", 0.6609, 0.3267, 0.5943], ["Si", 0.8343, 0.671, 0.5962], ["Si", 0.8328, 0.1695, 0.5952], ["C", 0.1671, 0.6641, 0.5828], ["C", 0.3321, 0.0006, 0.5814], ["C", 0.1668, 0.1703, 0.5826], ["C", 0.3359, 0.5009, 0.583], ["C", 0.5031, 0.8343, 0.5811], ["C", 0.4974, 0.3336, 0.5822], ["C", 0.6665, 0.6698, 0.5831], ["C", 0.8364, 0.004, 0.5813], ["C", 0.6675, 0.1668, 0.5798], ["C", 0.8274, 0.4998, 0.5817], ["C", 0.0029, 0.8351, 0.5823], ["C", 0.9996, 0.3355, 0.5819], ["Si", 0.1665, 0.6658, 0.5413], ["Si", 0.3329, 0.0001, 0.5403], ["Si", 0.1666, 0.1676, 0.5412], ["Si", 0.3338, 0.4998, 0.5415], ["Si", 0.5005, 0.8333, 0.5402], ["Si", 0.4992, 0.334, 0.541], ["Si", 0.6662, 0.6668, 0.5415], ["Si", 0.8341, 0.0007, 0.5407], ["Si", 0.6669, 0.1666, 0.5396], ["Si", 0.8323, 0.5002, 0.5408], ["Si", 0.0005, 0.8336, 0.5411], ["Si", 0.0004, 0.3338, 0.541], ["C", 0.1667, 0.5, 0.527], ["C", 0.3333, 0.8333, 0.527], ["C", 0.1667, 1.0, 0.527], ["C", 0.3333, 0.3333, 0.527], ["C", 0.5, 0.6667, 0.527], ["C", 0.5, 0.1667, 0.527], ["C", 0.6667, 0.5, 0.527], ["C", 0.8333, 0.8333, 0.527], ["C", 0.6667, 1.0, 0.527], ["C", 0.8333, 0.3333, 0.527], ["C", 0.0, 0.6667, 0.527], ["C", 0.0, 0.1667, 0.527], ["Si", 0.1667, 0.5, 0.4859], ["Si", 0.3333, 0.8333, 0.4859], ["Si", 0.1667, 1.0, 0.4859], ["Si", 0.3333, 0.3333, 0.4859], ["Si", 0.5, 0.6667, 0.4859], ["Si", 0.5, 0.1667, 0.4859], ["Si", 0.6667, 0.5, 0.4859], ["Si", 0.8333, 0.8333, 0.4859], ["Si", 0.6667, 1.0, 0.4859], ["Si", 0.8333, 0.3333, 0.4859], ["Si", 0.0, 0.6667, 0.4859], ["Si", 0.0, 0.1667, 0.4859], ["C", 0.1667, 0.6667, 0.4722], ["C", 0.3333, 0.0, 0.4722], ["C", 0.1667, 0.1667, 0.4722], ["C", 0.3333, 0.5, 0.4722], ["C", 0.5, 0.8333, 0.4722], ["C", 0.5, 0.3333, 0.4722], ["C", 0.6667, 0.6667, 0.4722], ["C", 0.8333, 0.0, 0.4722], ["C", 0.6667, 0.1667, 0.4722], ["C", 0.8333, 0.5, 0.4722], ["C", 0.0, 0.8333, 0.4722], ["C", 0.0, 0.3333, 0.4722], ["Si", 0.1667, 0.6667, 0.4312], ["Si", 0.3333, 0.0, 0.4312], ["Si", 0.1667, 0.1667, 0.4312], ["Si", 0.3333, 0.5, 0.4312], ["Si", 0.5, 0.8333, 0.4312], ["Si", 0.5, 0.3333, 0.4312], ["Si", 0.6667, 0.6667, 0.4312], ["Si", 0.8333, 0.0, 0.4312], ["Si", 0.6667, 0.1667, 0.4312], ["Si", 0.8333, 0.5, 0.4312], ["Si", 0.0, 0.8333, 0.4312], ["Si", 0.0, 0.3333, 0.4312], ["C", 1.0, 0.5, 0.4176], ["C", 0.1667, 0.8333, 0.4176], ["C", 0.0, 0.0, 0.4176], ["C", 0.1667, 0.3333, 0.4176], ["C", 0.3333, 0.6667, 0.4176], ["C", 0.3333, 0.1667, 0.4176], ["C", 0.5, 0.5, 0.4176], ["C", 0.6667, 0.8333, 0.4176], ["C", 0.5, 1.0, 0.4176], ["C", 0.6667, 0.3333, 0.4176], ["C", 0.8333, 0.6667, 0.4176], ["C", 0.8333, 0.1667, 0.4176], ["Si", 1.0, 0.5, 0.3765], ["Si", 0.1667, 0.8333, 0.3765], ["Si", 0.0, 0.0, 0.3765], ["Si", 0.1667, 0.3333, 0.3765], ["Si", 0.3333, 0.6667, 0.3765], ["Si", 0.3333, 0.1667, 0.3765], ["Si", 0.5, 0.5, 0.3765], ["Si", 0.6667, 0.8333, 0.3765], ["Si", 0.5, 1.0, 0.3765], ["Si", 0.6667, 0.3333, 0.3765], ["Si", 0.8333, 0.6667, 0.3765], ["Si", 0.8333, 0.1667, 0.3765], ["C", 0.1667, 0.6667, 0.3628], ["C", 0.3333, 0.0, 0.3628], ["C", 0.1667, 0.1667, 0.3628], ["C", 0.3333, 0.5, 0.3628], ["C", 0.5, 0.8333, 0.3628], ["C", 0.5, 0.3333, 0.3628], ["C", 0.6667, 0.6667, 0.3628], ["C", 0.8333, 0.0, 0.3628], ["C", 0.6667, 0.1667, 0.3628], ["C", 0.8333, 0.5, 0.3628], ["C", 0.0, 0.8333, 0.3628], ["C", 0.0, 0.3333, 0.3628], ["H", 0.1667, 0.6667, 0.3396], ["H", 0.3333, 0.0, 0.3396], ["H", 0.1667, 0.1667, 0.3396], ["H", 0.3333, 0.5, 0.3396], ["H", 0.5, 0.8333, 0.3396], ["H", 0.5, 0.3333, 0.3396], ["H", 0.6667, 0.6667, 0.3396], ["H", 0.8333, 0.0, 0.3396], ["H", 0.6667, 0.1667, 0.3396], ["H", 0.8333, 0.5, 0.3396], ["H", 0.0, 0.8333, 0.3396], ["H", 0.0, 0.3333, 0.3396], ["Si", 0.0007, 0.5014, 0.9987], ["Si", 0.1719, 0.8412, 0.001], ["Si", 0.0007, 0.9975, 0.0001], ["Si", 0.163, 0.3304, 0.9992], ["Si", 0.3323, 0.6678, 0.997], ["Si", 0.3344, 0.1679, 0.0053], ["Si", 0.4949, 0.4978, 0.9992], ["Si", 0.6659, 0.8279, 0.999], ["Si", 0.5026, 0.0007, 0.0006], ["Si", 0.6653, 0.3359, 0.9996], ["Si", 0.8373, 0.668, 0.9994], ["Si", 0.8355, 0.1668, 0.0007], ["C", 0.1676, 0.6692, 0.0126], ["C", 0.3382, 0.0026, 0.0156], ["C", 0.1649, 0.1658, 0.0142], ["C", 0.3294, 0.4994, 0.0125], ["C", 0.5, 0.8316, 0.013], ["C", 0.501, 0.3364, 0.0146], ["C", 0.6662, 0.6628, 0.0131], ["C", 0.8334, 0.998, 0.0133], ["C", 0.669, 0.1693, 0.0133], ["C", 0.834, 0.5001, 0.0133], ["C", 0.0014, 0.8344, 0.0142], ["C", 0.0004, 0.3345, 0.0137], ["Si", 0.167, 0.6668, 0.054], ["Si", 0.3342, 0.0003, 0.0558], ["Si", 0.1663, 0.1666, 0.0552], ["Si", 0.3325, 0.5004, 0.054], ["Si", 0.4997, 0.8324, 0.0541], ["Si", 0.5004, 0.3342, 0.0553], ["Si", 0.6664, 0.6658, 0.0542], ["Si", 0.833, 0.9992, 0.0545], ["Si", 0.6674, 0.1673, 0.0545], ["Si", 0.8335, 0.5, 0.0543], ["Si", 0.9997, 0.8332, 0.0548], ["Si", 0.0002, 0.334, 0.0546], ["C", 0.1667, 0.5, 0.0682], ["C", 0.3333, 0.8333, 0.0682], ["C", 0.1667, 1.0, 0.0682], ["C", 0.3333, 0.3333, 0.0682], ["C", 0.5, 0.6667, 0.0682], ["C", 0.5, 0.1667, 0.0682], ["C", 0.6667, 0.5, 0.0682], ["C", 0.8333, 0.8333, 0.0682], ["C", 0.6667, 1.0, 0.0682], ["C", 0.8333, 0.3333, 0.0682], ["C", 0.0, 0.6667, 0.0682], ["C", 0.0, 0.1667, 0.0682], ["Si", 0.1667, 0.5, 0.1094], ["Si", 0.3333, 0.8333, 0.1094], ["Si", 0.1667, 1.0, 0.1094], ["Si", 0.3333, 0.3333, 0.1094], ["Si", 0.5, 0.6667, 0.1094], ["Si", 0.5, 0.1667, 0.1094], ["Si", 0.6667, 0.5, 0.1094], ["Si", 0.8333, 0.8333, 0.1094], ["Si", 0.6667, 1.0, 0.1094], ["Si", 0.8333, 0.3333, 0.1094], ["Si", 0.0, 0.6667, 0.1094], ["Si", 0.0, 0.1667, 0.1094], ["C", 0.1667, 0.6667, 0.1231], ["C", 0.3333, 0.0, 0.1231], ["C", 0.1667, 0.1667, 0.1231], ["C", 0.3333, 0.5, 0.1231], ["C", 0.5, 0.8333, 0.1231], ["C", 0.5, 0.3333, 0.1231], ["C", 0.6667, 0.6667, 0.1231], ["C", 0.8333, 0.0, 0.1231], ["C", 0.6667, 0.1667, 0.1231], ["C", 0.8333, 0.5, 0.1231], ["C", 0.0, 0.8333, 0.1231], ["C", 0.0, 0.3333, 0.1231], ["Si", 0.1667, 0.6667, 0.1641], ["Si", 0.3333, 0.0, 0.1641], ["Si", 0.1667, 0.1667, 0.1641], ["Si", 0.3333, 0.5, 0.1641], ["Si", 0.5, 0.8333, 0.1641], ["Si", 0.5, 0.3333, 0.1641], ["Si", 0.6667, 0.6667, 0.1641], ["Si", 0.8333, 0.0, 0.1641], ["Si", 0.6667, 0.1667, 0.1641], ["Si", 0.8333, 0.5, 0.1641], ["Si", 0.0, 0.8333, 0.1641], ["Si", 0.0, 0.3333, 0.1641], ["C", 1.0, 0.5, 0.1776], ["C", 0.1667, 0.8333, 0.1776], ["C", 0.0, 0.0, 0.1776], ["C", 0.1667, 0.3333, 0.1776], ["C", 0.3333, 0.6667, 0.1776], ["C", 0.3333, 0.1667, 0.1776], ["C", 0.5, 0.5, 0.1776], ["C", 0.6667, 0.8333, 0.1776], ["C", 0.5, 1.0, 0.1776], ["C", 0.6667, 0.3333, 0.1776], ["C", 0.8333, 0.6667, 0.1776], ["C", 0.8333, 0.1667, 0.1776], ["Si", 1.0, 0.5, 0.2188], ["Si", 0.1667, 0.8333, 0.2188], ["Si", 0.0, 0.0, 0.2188], ["Si", 0.1667, 0.3333, 0.2188], ["Si", 0.3333, 0.6667, 0.2188], ["Si", 0.3333, 0.1667, 0.2188], ["Si", 0.5, 0.5, 0.2188], ["Si", 0.6667, 0.8333, 0.2188], ["Si", 0.5, 1.0, 0.2188], ["Si", 0.6667, 0.3333, 0.2188], ["Si", 0.8333, 0.6667, 0.2188], ["Si", 0.8333, 0.1667, 0.2188], ["C", 0.1667, 0.6667, 0.2325], ["C", 0.3333, 0.0, 0.2325], ["C", 0.1667, 0.1667, 0.2325], ["C", 0.3333, 0.5, 0.2325], ["C", 0.5, 0.8333, 0.2325], ["C", 0.5, 0.3333, 0.2325], ["C", 0.6667, 0.6667, 0.2325], ["C", 0.8333, 0.0, 0.2325], ["C", 0.6667, 0.1667, 0.2325], ["C", 0.8333, 0.5, 0.2325], ["C", 0.0, 0.8333, 0.2325], ["C", 0.0, 0.3333, 0.2325], ["H", 0.1667, 0.6667, 0.2557], ["H", 0.3333, 0.0, 0.2557], ["H", 0.1667, 0.1667, 0.2557], ["H", 0.3333, 0.5, 0.2557], ["H", 0.5, 0.8333, 0.2557], ["H", 0.5, 0.3333, 0.2557], ["H", 0.6667, 0.6667, 0.2557], ["H", 0.8333, 0.0, 0.2557], ["H", 0.6667, 0.1667, 0.2557], ["H", 0.8333, 0.5, 0.2557], ["H", 0.0, 0.8333, 0.2557], ["H", 0.0, 0.3333, 0.2557], ["La", 0.3271, 0.5199, 0.7316], ["O", 0.2657, 0.9313, 0.6875], ["O", 0.4988, 0.5958, 0.771], ["O", 0.2852, 0.0574, 0.7503], ["O", 0.5101, 0.4991, 0.6344], ["La", 0.1944, 0.6173, 0.7969], ["La", 0.7279, 0.4763, 0.6609], ["O", 0.3903, 0.6765, 0.8259], ["O", 0.88, 0.1684, 0.7237], ["O", 0.3418, 0.0456, 0.8475], ["La", 0.3846, 0.1256, 0.94], ["La", 0.3136, 0.8577, 0.729], ["O", 0.1038, 0.7163, 0.8308], ["O", 0.151, 0.6125, 0.7472], ["O", 0.9499, 0.8692, 0.7649], ["O", 0.9666, 0.4916, 0.6308], ["O", 0.1434, 0.3258, 0.7739], ["La", 0.0334, 0.8579, 0.6666], ["O", 0.9993, 0.0045, 0.6314], ["O", 0.0872, 0.0878, 0.6882], ["O", 0.8354, 0.2692, 0.879], ["O", 0.0679, 0.2065, 0.9087], ["La", 0.6654, 0.5958, 0.9308], ["O", 0.2454, 0.9345, 0.9048], ["La", 0.9485, 0.507, 0.8618], ["O", 0.6423, 0.2966, 0.6292], ["La", 0.3693, 0.0595, 0.7964], ["O", 0.9727, 0.9443, 0.862], ["O", 0.7641, 0.4676, 0.749], ["O", 0.6597, 0.8873, 0.7482], ["La", 0.8053, 0.3199, 0.9304], ["O", 0.6017, 0.1285, 0.7472], ["La", 0.5589, 0.7161, 0.6689], ["O", 0.1684, 0.6128, 0.8949], ["La", 0.3192, 0.8124, 0.8647], ["O", 0.0098, 0.0048, 0.9642], ["O", 0.1263, 0.4183, 0.6965], ["O", 0.3727, 0.7073, 0.6988], ["Ti", 0.0636, 0.2598, 0.8093], ["O", 0.6985, 0.7354, 0.8179], ["La", 0.4892, 0.5043, 0.8141], ["O", 0.2101, 0.2813, 0.8335], ["O", 0.9547, 0.5919, 0.6891], ["Ti", 0.6888, 0.0445, 0.7271], ["O", 0.8377, 0.679, 0.6318], ["La", 0.0854, 0.1029, 0.7385], ["O", 0.804, 0.9981, 0.9187], ["La", 0.7413, 0.3289, 0.7928], ["O", 0.5043, 0.6544, 0.9107], ["O", 0.1847, 0.8329, 0.6316], ["O", 0.4796, 0.4817, 0.964], ["O", 0.5004, 0.0067, 0.9657], ["La", 0.2831, 0.4644, 0.9247], ["La", 0.9505, 0.4359, 0.724], ["La", 0.8297, 0.0494, 0.8692], ["O", 0.3305, 0.6674, 0.9616], ["O", 0.6493, 0.3364, 0.9644], ["O", 0.5784, 0.158, 0.9138], ["O", 0.727, 0.4177, 0.8374], ["La", 0.8753, 0.0753, 0.6661], ["La", 0.1611, 0.5852, 0.6608], ["O", 0.3289, 0.1559, 0.6316], ["O", 0.853, 0.6765, 0.9643], ["O", 0.5207, 0.2618, 0.6843], ["O", 0.1449, 0.3058, 0.9641], ["La", 0.5869, 0.1892, 0.8642], ["O", 0.5102, 0.3097, 0.7904], ["La", 0.4623, 0.0563, 0.6562], ["La", 0.5926, 0.875, 0.7979], ["O", 0.166, 0.3486, 0.6329], ["La", 0.2043, 0.1205, 0.8749], ["O", 0.2982, 0.298, 0.7219], ["O", 0.8464, 0.5405, 0.9068], ["O", 0.8466, 0.1669, 0.9648], ["O", 0.5725, 0.9511, 0.8733], ["La", 0.2928, 0.2914, 0.6681], ["La", 0.0765, 0.7148, 0.9309], ["O", 0.1917, 0.8764, 0.9667], ["O", 0.6041, 0.1023, 0.8146], ["La", 0.505, 0.2949, 0.7333], ["Ti", 0.9639, 0.1145, 0.9408], ["O", 0.9976, 0.4999, 0.9634], ["O", 0.8216, 0.1736, 0.6299], ["O", 0.6636, 0.8131, 0.9641], ["O", 0.9122, 0.0726, 0.8121], ["O", 0.6227, 0.0015, 0.6897], ["O", 0.683, 0.8646, 0.6313], ["La", 0.7402, 0.7068, 0.7375], ["La", 0.5483, 0.8778, 0.9293], ["O", 0.3705, 0.8521, 0.7809], ["O", 0.8032, 0.8301, 0.6926], ["O", 0.3653, 0.6836, 0.6313], ["O", 0.5499, 0.5461, 0.7054], ["O", 0.3774, 0.2977, 0.9072], ["La", 0.9351, 0.8447, 0.8152], ["O", 0.9909, 0.3849, 0.8177]]}, "structure_after_r2scan": {"lattice_angstrom": [[9.228, 5.328, 0.0], [-9.228, 5.328, 0.0], [0.0, 0.0, 46.037]], "sites_fractional": [["Si", 0.9966, 0.4978, 0.5973], ["Si", 0.1681, 0.8295, 0.5956], ["Si", 0.0004, 0.0019, 0.5956], ["Si", 0.1675, 0.3334, 0.5971], ["Si", 0.3362, 0.6667, 0.5962], ["Si", 0.3336, 0.1684, 0.5964], ["Si", 0.5037, 0.5026, 0.5977], ["Si", 0.6711, 0.8404, 0.5953], ["Si", 0.5007, 0.9986, 0.5849], ["Si", 0.6617, 0.3288, 0.5947], ["Si", 0.8348, 0.671, 0.597], ["Si", 0.8319, 0.1664, 0.5955], ["C", 0.1668, 0.6635, 0.5823], ["C", 0.3332, 0.0007, 0.5816], ["C", 0.168, 0.1675, 0.5822], ["C", 0.3357, 0.5002, 0.583], ["C", 0.5004, 0.8319, 0.5806], ["C", 0.4988, 0.3344, 0.582], ["C", 0.668, 0.6698, 0.5828], ["C", 0.8356, 0.0029, 0.5811], ["C", 0.6672, 0.1664, 0.58], ["C", 0.8308, 0.4998, 0.5828], ["C", 0.0024, 0.8345, 0.5823], ["C", 0.0001, 0.3335, 0.5826], ["Si", 0.1658, 0.6648, 0.5413], ["Si", 0.3323, 0.0003, 0.5397], ["Si", 0.167, 0.1675, 0.5412], ["Si", 0.3331, 0.4992, 0.5416], ["Si", 0.5, 0.8319, 0.5394], ["Si", 0.4993, 0.3345, 0.5411], ["Si", 0.6672, 0.667, 0.5415], ["Si", 0.8346, 0.0007, 0.5407], ["Si", 0.6678, 0.1674, 0.5391], ["Si", 0.8328, 0.5006, 0.5415], ["Si", 0.9997, 0.8327, 0.5412], ["Si", 0.0008, 0.3334, 0.5415], ["C", 0.1667, 0.5, 0.527], ["C", 0.3333, 0.8333, 0.527], ["C", 0.1667, 1.0, 0.527], ["C", 0.3333, 0.3333, 0.527], ["C", 0.5, 0.6667, 0.527], ["C", 0.5, 0.1667, 0.527], ["C", 0.6667, 0.5, 0.527], ["C", 0.8333, 0.8333, 0.527], ["C", 0.6667, 1.0, 0.527], ["C", 0.8333, 0.3333, 0.527], ["C", 0.0, 0.6667, 0.527], ["C", 0.0, 0.1667, 0.527], ["Si", 0.1667, 0.5, 0.4859], ["Si", 0.3333, 0.8333, 0.4859], ["Si", 0.1667, 1.0, 0.4859], ["Si", 0.3333, 0.3333, 0.4859], ["Si", 0.5, 0.6667, 0.4859], ["Si", 0.5, 0.1667, 0.4859], ["Si", 0.6667, 0.5, 0.4859], ["Si", 0.8333, 0.8333, 0.4859], ["Si", 0.6667, 1.0, 0.4859], ["Si", 0.8333, 0.3333, 0.4859], ["Si", 0.0, 0.6667, 0.4859], ["Si", 0.0, 0.1667, 0.4859], ["C", 0.1667, 0.6667, 0.4722], ["C", 0.3333, 0.0, 0.4722], ["C", 0.1667, 0.1667, 0.4722], ["C", 0.3333, 0.5, 0.4722], ["C", 0.5, 0.8333, 0.4722], ["C", 0.5, 0.3333, 0.4722], ["C", 0.6667, 0.6667, 0.4722], ["C", 0.8333, 0.0, 0.4722], ["C", 0.6667, 0.1667, 0.4722], ["C", 0.8333, 0.5, 0.4722], ["C", 0.0, 0.8333, 0.4722], ["C", 0.0, 0.3333, 0.4722], ["Si", 0.1667, 0.6667, 0.4312], ["Si", 0.3333, 0.0, 0.4312], ["Si", 0.1667, 0.1667, 0.4312], ["Si", 0.3333, 0.5, 0.4312], ["Si", 0.5, 0.8333, 0.4312], ["Si", 0.5, 0.3333, 0.4312], ["Si", 0.6667, 0.6667, 0.4312], ["Si", 0.8333, 0.0, 0.4312], ["Si", 0.6667, 0.1667, 0.4312], ["Si", 0.8333, 0.5, 0.4312], ["Si", 0.0, 0.8333, 0.4312], ["Si", 0.0, 0.3333, 0.4312], ["C", 1.0, 0.5, 0.4176], ["C", 0.1667, 0.8333, 0.4176], ["C", 0.0, 0.0, 0.4176], ["C", 0.1667, 0.3333, 0.4176], ["C", 0.3333, 0.6667, 0.4176], ["C", 0.3333, 0.1667, 0.4176], ["C", 0.5, 0.5, 0.4176], ["C", 0.6667, 0.8333, 0.4176], ["C", 0.5, 1.0, 0.4176], ["C", 0.6667, 0.3333, 0.4176], ["C", 0.8333, 0.6667, 0.4176], ["C", 0.8333, 0.1667, 0.4176], ["Si", 1.0, 0.5, 0.3765], ["Si", 0.1667, 0.8333, 0.3765], ["Si", 0.0, 0.0, 0.3765], ["Si", 0.1667, 0.3333, 0.3765], ["Si", 0.3333, 0.6667, 0.3765], ["Si", 0.3333, 0.1667, 0.3765], ["Si", 0.5, 0.5, 0.3765], ["Si", 0.6667, 0.8333, 0.3765], ["Si", 0.5, 1.0, 0.3765], ["Si", 0.6667, 0.3333, 0.3765], ["Si", 0.8333, 0.6667, 0.3765], ["Si", 0.8333, 0.1667, 0.3765], ["C", 0.1667, 0.6667, 0.3628], ["C", 0.3333, 0.0, 0.3628], ["C", 0.1667, 0.1667, 0.3628], ["C", 0.3333, 0.5, 0.3628], ["C", 0.5, 0.8333, 0.3628], ["C", 0.5, 0.3333, 0.3628], ["C", 0.6667, 0.6667, 0.3628], ["C", 0.8333, 0.0, 0.3628], ["C", 0.6667, 0.1667, 0.3628], ["C", 0.8333, 0.5, 0.3628], ["C", 0.0, 0.8333, 0.3628], ["C", 0.0, 0.3333, 0.3628], ["H", 0.1667, 0.6667, 0.3396], ["H", 0.3333, 0.0, 0.3396], ["H", 0.1667, 0.1667, 0.3396], ["H", 0.3333, 0.5, 0.3396], ["H", 0.5, 0.8333, 0.3396], ["H", 0.5, 0.3333, 0.3396], ["H", 0.6667, 0.6667, 0.3396], ["H", 0.8333, 0.0, 0.3396], ["H", 0.6667, 0.1667, 0.3396], ["H", 0.8333, 0.5, 0.3396], ["H", 0.0, 0.8333, 0.3396], ["H", 0.0, 0.3333, 0.3396], ["Si", 0.9987, 0.5001, 0.9976], ["Si", 0.1677, 0.8374, 0.0001], ["Si", 0.997, 0.9953, 0.9994], ["Si", 0.1611, 0.3319, 0.0001], ["Si", 0.3327, 0.6697, 0.9984], ["Si", 0.3318, 0.1664, 0.0099], ["Si", 0.4896, 0.4948, 0.9993], ["Si", 0.666, 0.8292, 0.999], ["Si", 0.5028, 0.9995, 0.0001], ["Si", 0.6635, 0.3319, 0.9986], ["Si", 0.8297, 0.6636, 0.998], ["Si", 0.8349, 0.167, 0.0009], ["C", 0.1651, 0.6679, 0.0125], ["C", 0.3353, 0.0007, 0.0148], ["C", 0.1631, 0.1645, 0.0138], ["C", 0.3279, 0.4995, 0.0132], ["C", 0.5003, 0.8327, 0.0134], ["C", 0.4992, 0.3336, 0.0142], ["C", 0.6622, 0.661, 0.0127], ["C", 0.8332, 0.9984, 0.0134], ["C", 0.6673, 0.1677, 0.0133], ["C", 0.8311, 0.4981, 0.0122], ["C", 0.9971, 0.8311, 0.013], ["C", 0.9987, 0.3351, 0.0139], ["Si", 0.1657, 0.6661, 0.0538], ["Si", 0.3339, 0.9993, 0.056], ["Si", 0.165, 0.1661, 0.0557], ["Si", 0.3323, 0.5009, 0.0542], ["Si", 0.5003, 0.8328, 0.0542], ["Si", 0.5012, 0.3345, 0.0557], ["Si", 0.6657, 0.6656, 0.0539], ["Si", 0.8328, 0.9988, 0.0544], ["Si", 0.6676, 0.1672, 0.0544], ["Si", 0.8333, 0.4995, 0.0536], ["Si", 0.9983, 0.832, 0.0542], ["Si", 0.9999, 0.3348, 0.0545], ["C", 0.1667, 0.5, 0.0682], ["C", 0.3333, 0.8333, 0.0682], ["C", 0.1667, 1.0, 0.0682], ["C", 0.3333, 0.3333, 0.0682], ["C", 0.5, 0.6667, 0.0682], ["C", 0.5, 0.1667, 0.0682], ["C", 0.6667, 0.5, 0.0682], ["C", 0.8333, 0.8333, 0.0682], ["C", 0.6667, 1.0, 0.0682], ["C", 0.8333, 0.3333, 0.0682], ["C", 0.0, 0.6667, 0.0682], ["C", 0.0, 0.1667, 0.0682], ["Si", 0.1667, 0.5, 0.1094], ["Si", 0.3333, 0.8333, 0.1094], ["Si", 0.1667, 1.0, 0.1094], ["Si", 0.3333, 0.3333, 0.1094], ["Si", 0.5, 0.6667, 0.1094], ["Si", 0.5, 0.1667, 0.1094], ["Si", 0.6667, 0.5, 0.1094], ["Si", 0.8333, 0.8333, 0.1094], ["Si", 0.6667, 1.0, 0.1094], ["Si", 0.8333, 0.3333, 0.1094], ["Si", 0.0, 0.6667, 0.1094], ["Si", 0.0, 0.1667, 0.1094], ["C", 0.1667, 0.6667, 0.1231], ["C", 0.3333, 0.0, 0.1231], ["C", 0.1667, 0.1667, 0.1231], ["C", 0.3333, 0.5, 0.1231], ["C", 0.5, 0.8333, 0.1231], ["C", 0.5, 0.3333, 0.1231], ["C", 0.6667, 0.6667, 0.1231], ["C", 0.8333, 0.0, 0.1231], ["C", 0.6667, 0.1667, 0.1231], ["C", 0.8333, 0.5, 0.1231], ["C", 0.0, 0.8333, 0.1231], ["C", 0.0, 0.3333, 0.1231], ["Si", 0.1667, 0.6667, 0.1641], ["Si", 0.3333, 0.0, 0.1641], ["Si", 0.1667, 0.1667, 0.1641], ["Si", 0.3333, 0.5, 0.1641], ["Si", 0.5, 0.8333, 0.1641], ["Si", 0.5, 0.3333, 0.1641], ["Si", 0.6667, 0.6667, 0.1641], ["Si", 0.8333, 0.0, 0.1641], ["Si", 0.6667, 0.1667, 0.1641], ["Si", 0.8333, 0.5, 0.1641], ["Si", 0.0, 0.8333, 0.1641], ["Si", 0.0, 0.3333, 0.1641], ["C", 1.0, 0.5, 0.1776], ["C", 0.1667, 0.8333, 0.1776], ["C", 0.0, 0.0, 0.1776], ["C", 0.1667, 0.3333, 0.1776], ["C", 0.3333, 0.6667, 0.1776], ["C", 0.3333, 0.1667, 0.1776], ["C", 0.5, 0.5, 0.1776], ["C", 0.6667, 0.8333, 0.1776], ["C", 0.5, 1.0, 0.1776], ["C", 0.6667, 0.3333, 0.1776], ["C", 0.8333, 0.6667, 0.1776], ["C", 0.8333, 0.1667, 0.1776], ["Si", 1.0, 0.5, 0.2188], ["Si", 0.1667, 0.8333, 0.2188], ["Si", 0.0, 0.0, 0.2188], ["Si", 0.1667, 0.3333, 0.2188], ["Si", 0.3333, 0.6667, 0.2188], ["Si", 0.3333, 0.1667, 0.2188], ["Si", 0.5, 0.5, 0.2188], ["Si", 0.6667, 0.8333, 0.2188], ["Si", 0.5, 1.0, 0.2188], ["Si", 0.6667, 0.3333, 0.2188], ["Si", 0.8333, 0.6667, 0.2188], ["Si", 0.8333, 0.1667, 0.2188], ["C", 0.1667, 0.6667, 0.2325], ["C", 0.3333, 0.0, 0.2325], ["C", 0.1667, 0.1667, 0.2325], ["C", 0.3333, 0.5, 0.2325], ["C", 0.5, 0.8333, 0.2325], ["C", 0.5, 0.3333, 0.2325], ["C", 0.6667, 0.6667, 0.2325], ["C", 0.8333, 0.0, 0.2325], ["C", 0.6667, 0.1667, 0.2325], ["C", 0.8333, 0.5, 0.2325], ["C", 0.0, 0.8333, 0.2325], ["C", 0.0, 0.3333, 0.2325], ["H", 0.1667, 0.6667, 0.2557], ["H", 0.3333, 0.0, 0.2557], ["H", 0.1667, 0.1667, 0.2557], ["H", 0.3333, 0.5, 0.2557], ["H", 0.5, 0.8333, 0.2557], ["H", 0.5, 0.3333, 0.2557], ["H", 0.6667, 0.6667, 0.2557], ["H", 0.8333, 0.0, 0.2557], ["H", 0.6667, 0.1667, 0.2557], ["H", 0.8333, 0.5, 0.2557], ["H", 0.0, 0.8333, 0.2557], ["H", 0.0, 0.3333, 0.2557], ["La", 0.3747, 0.5466, 0.7375], ["O", 0.2718, 0.889, 0.6855], ["O", 0.5734, 0.5374, 0.7605], ["O", 0.322, 0.0701, 0.747], ["O", 0.5142, 0.5027, 0.6335], ["La", 0.1911, 0.6294, 0.7947], ["La", 0.7514, 0.4781, 0.6628], ["O", 0.4015, 0.6247, 0.7971], ["O", 0.8994, 0.1508, 0.7195], ["O", 0.3332, 0.0698, 0.8491], ["La", 0.3831, 0.117, 0.9388], ["La", 0.3635, 0.8799, 0.728], ["O", 0.1085, 0.7384, 0.8321], ["O", 0.192, 0.6297, 0.745], ["O", 0.9916, 0.8927, 0.7667], ["O", 0.9886, 0.4995, 0.6325], ["O", 0.1104, 0.3209, 0.7683], ["La", 0.0486, 0.8771, 0.6653], ["O", 0.9966, 0.0066, 0.6308], ["O", 0.136, 0.1119, 0.6856], ["O", 0.82, 0.2721, 0.8762], ["O", 0.0956, 0.2361, 0.9118], ["La", 0.6247, 0.5403, 0.9282], ["O", 0.2147, 0.9449, 0.905], ["La", 0.9466, 0.5143, 0.8607], ["O", 0.6437, 0.2968, 0.6292], ["La", 0.3496, 0.0543, 0.7974], ["O", 0.9602, 0.9704, 0.8603], ["O", 0.8011, 0.4452, 0.7549], ["O", 0.6489, 0.8414, 0.7456], ["La", 0.7924, 0.2983, 0.9282], ["O", 0.6449, 0.0994, 0.7537], ["La", 0.6029, 0.7345, 0.6699], ["O", 0.153, 0.6288, 0.8965], ["La", 0.3055, 0.8501, 0.8694], ["O", 0.0069, 0.0066, 0.9634], ["O", 0.119, 0.406, 0.6911], ["O", 0.3984, 0.6825, 0.6977], ["Ti", 0.055, 0.2613, 0.8055], ["O", 0.7076, 0.749, 0.8154], ["La", 0.5356, 0.5051, 0.8081], ["O", 0.1952, 0.2488, 0.8257], ["O", 0.9513, 0.5819, 0.6947], ["Ti", 0.7113, 0.0194, 0.727], ["O", 0.8395, 0.6813, 0.6327], ["La", 0.1145, 0.1143, 0.7354], ["O", 0.8148, 0.0425, 0.9163], ["La", 0.7477, 0.292, 0.7949], ["O", 0.4833, 0.6301, 0.9119], ["O", 0.1861, 0.8348, 0.6304], ["O", 0.4606, 0.4623, 0.9647], ["O", 0.4985, 0.0038, 0.9652], ["La", 0.2557, 0.493, 0.9278], ["La", 0.9809, 0.4243, 0.7274], ["La", 0.7813, 0.0405, 0.8632], ["O", 0.3351, 0.6731, 0.963], ["O", 0.6408, 0.3254, 0.9632], ["O", 0.5617, 0.1223, 0.9116], ["O", 0.7266, 0.437, 0.8354], ["La", 0.9642, 0.1698, 0.6642], ["La", 0.1842, 0.6242, 0.6655], ["O", 0.3363, 0.1568, 0.6318], ["O", 0.8322, 0.663, 0.9626], ["O", 0.5309, 0.2462, 0.6853], ["O", 0.1391, 0.3078, 0.9651], ["La", 0.5729, 0.2309, 0.8655], ["O", 0.5209, 0.2843, 0.7902], ["La", 0.4822, 0.0627, 0.6558], ["La", 0.5999, 0.8851, 0.794], ["O", 0.1692, 0.3286, 0.6327], ["La", 0.1906, 0.1423, 0.8741], ["O", 0.3325, 0.3255, 0.7231], ["O", 0.8223, 0.519, 0.9052], ["O", 0.8467, 0.1711, 0.9652], ["O", 0.5409, 0.8924, 0.8756], ["La", 0.3445, 0.3248, 0.6684], ["La", 0.0399, 0.7148, 0.9312], ["O", 0.1881, 0.8707, 0.9657], ["O", 0.596, 0.0865, 0.8234], ["La", 0.5363, 0.3113, 0.7357], ["Ti", 0.9729, 0.1299, 0.9411], ["O", 0.9983, 0.4997, 0.9618], ["O", 0.8118, 0.1658, 0.6302], ["O", 0.6716, 0.8229, 0.9642], ["O", 0.8811, 0.0907, 0.8081], ["O", 0.6043, 0.9912, 0.6945], ["O", 0.6683, 0.8621, 0.6298], ["La", 0.793, 0.6978, 0.7351], ["La", 0.5565, 0.8743, 0.9289], ["O", 0.3726, 0.8637, 0.7832], ["O", 0.8446, 0.8516, 0.6955], ["O", 0.3589, 0.6819, 0.6311], ["O", 0.6157, 0.5447, 0.6978], ["O", 0.4334, 0.298, 0.902], ["La", 0.9452, 0.8602, 0.816], ["O", 0.008, 0.4002, 0.819]]}, "definitions": "The barrier for holes is the channel's valence edge less the insulator's, and that for electrons is the insulator's conduction edge less the channel's. By our own rule, the glass's valence edge passes over one filled level for every 20 anions, which in oxides usually puts it 0.2 to 0.7 eV under the highest, and with nitrogen can put it further. Its conduction edge passes over up to as many empty levels that are spread over fewer than ten atoms.", "run_times": ["r²SCAN and HSE06 on the channel's crystal (8 atoms): 8 s on 16 vCPUs (Intel Xeon).", "melt, quench and vibrations of the glass with PET-MAD, 6 runs (92 atoms): 1,781 to 1,910 s each on 4 vCPUs (AMD EPYC).", "r²SCAN relaxation of the glass in the DFT code, 6 runs (92 atoms): 167 to 620 s each on 16 vCPUs (AMD EPYC).", "levels of the glass in the DFT code, once with HSE06 and twice with dielectric-dependent PBE0, 6 runs (92 atoms): 241 to 458 s each on 16 vCPUs (AMD EPYC, Intel Xeon).", "melt and quench of the insulator on the channel with PET-MAD, 10 runs (264 atoms): 790 to 2,253 s each on 16 vCPUs (AMD EPYC, Intel Xeon).", "r²SCAN relaxation of the stack in the DFT code, 10 runs (360 atoms): 262 to 537 s each on 16 vCPUs (Intel Xeon)."]}